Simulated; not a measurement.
{"formula": "YCo3P2", "space_group": "Pmmn", "property": "electric field gradients and quadrupole couplings", "method": {"name": "r²SCAN", "program": "dft", "known_error": "In our tests on 74 crystals, none a known magnet or with a U, 83 quadrupole couplings lay typically 10% from the measured ones, but small ones can be far off, and in four salts with nearly degenerate d orbitals Fe's Mössbauer splittings were mostly 1.6 to 3 times too large."}, "notes": ["The gradients are for atoms at rest. Vzz is the tensor's principal value of largest size. A coupling is the size of eQVzz/h, for the isotope's tabulated quadrupole moment Q (Stone, IAEA, INDC(NDS)-0833, 2021). A site's number counts its element's sites in the structure's order.", "The gradients are those of the magnetic state, whose order, uneven filling of the orbitals or slight distortion can give a site a gradient or an asymmetry that the structure's symmetry forbids. Where it makes a site's atoms differ, the largest is given. An NQR line leaves out the hyperfine field of that order, which would split it.", "The remaining notes are on the crystal's structure and ground state.", "r²SCAN puts the magnetic metals Cr, Fe and Co too low in energy beside many of their compounds, so one that has been made can seem unstable, most of all where that element is among its competing phases.", "r²SCAN can give a metal moments that are too large, or that the real one lacks, and can choose the wrong order."], "caution": "Some of these results are doubtful; see the notes after them.", "values": {"sites": {"Y1": {"Vzz_1e21_V_per_m2": 1.42, "asymmetry": 0.1}, "Y2": {"Vzz_1e21_V_per_m2": -1.43, "asymmetry": 0.74}, "Co1": {"Vzz_1e21_V_per_m2": 1.52, "asymmetry": 0.07, "Vzz_axis": "along a", "isotope": "59Co", "quadrupole_coupling_size_MHz": 15.5, "highest_NQR_line_MHz": 3.31}, "Co2": {"Vzz_1e21_V_per_m2": -2.54, "asymmetry": 0.26, "Vzz_axis": "along c (towards a neighbouring P)", "isotope": "59Co", "quadrupole_coupling_size_MHz": 25.8, "highest_NQR_line_MHz": 5.49}, "Co3": {"Vzz_1e21_V_per_m2": 7.65, "asymmetry": 0.04, "Vzz_axis": "along a", "isotope": "59Co", "quadrupole_coupling_size_MHz": 77.7, "highest_NQR_line_MHz": 16.6}, "Co4": {"Vzz_1e21_V_per_m2": -2.18, "asymmetry": 0.16, "Vzz_axis": "at 50° to its shortest bond (to P)", "isotope": "59Co", "quadrupole_coupling_size_MHz": 22.1, "highest_NQR_line_MHz": 4.72}, "Co5": {"Vzz_1e21_V_per_m2": -2.88, "asymmetry": 0.77, "Vzz_axis": "at 56° to its shortest bond (to P)", "isotope": "59Co", "quadrupole_coupling_size_MHz": 29.3, "highest_NQR_line_MHz": 5.88}, "Co6": {"Vzz_1e21_V_per_m2": -2.25, "asymmetry": 0.54, "Vzz_axis": "at 28° to its shortest bond (to P)", "isotope": "59Co", "quadrupole_coupling_size_MHz": 22.8, "highest_NQR_line_MHz": 4.74}, "P1": {"Vzz_1e21_V_per_m2": 1.18, "asymmetry": 0.03}, "P2": {"Vzz_1e21_V_per_m2": -2.57, "asymmetry": 0.32}, "P3": {"Vzz_1e21_V_per_m2": -2.97, "asymmetry": 0.37}, "P4": {"Vzz_1e21_V_per_m2": 1.79, "asymmetry": 0.91}}}, "structure": {"origin_choice": 2, "cell": {"a": 3.689, "b": 10.424, "c": 12.118}, "sites": [["Y", "2a", 0.25, 0.25, 0.0211], ["Y", "4e", 0.25, 0.0672, 0.294], ["Co", "2a", 0.25, 0.25, 0.4868], ["Co", "2b", 0.25, 0.75, 0.3454], ["Co", "2b", 0.25, 0.75, 0.7968], ["Co", "4e", 0.25, 0.1305, 0.7895], ["Co", "4e", 0.25, 0.5467, 0.0694], ["Co", "4e", 0.25, 0.5834, 0.505], ["P", "2b", 0.25, 0.75, 0.1576], ["P", "2b", 0.25, 0.75, 0.618], ["P", "4e", 0.25, 0.0965, 0.6059], ["P", "4e", 0.25, 0.56, 0.8848]], "relaxed_in": "r²SCAN", "starting_structure": "a calculated one from the Materials Project"}, "ground_state": {"method": "r²SCAN", "program": "dft", "energy_above_hull_meV_per_atom": 8, "magnetic_order": "ferrimagnetic"}, "notes_on_the_results": {"notes": ["By Löwdin's projections, Co2's d orbitals hold 7.87 electrons, and dxy + dx²−y² − (dxz + dyz)/2 − dz² is 0.00, with z along the axis of Vzz; Co3's d orbitals hold 8.05 electrons, and dxy + dx²−y² − (dxz + dyz)/2 − dz² is −0.16, with z along the axis of Vzz; Co5's d orbitals hold 8.01 electrons, and dxy + dx²−y² − (dxz + dyz)/2 − dz² is −0.13, with z along the axis of Vzz. These counts move charge from anions to cations, so they compare only between sites with like neighbours, and to about 0.03 electron. A positive imbalance makes Vzz more positive, but uneven p orbitals, which aren't counted, often outweigh it.", "At Y1, Y2, P1, P2, P3 and P4, a coarser mesh of k-points may change the gradient by up to a quarter, or by 0.04 × 10²¹ V/m² where it is small.", "Where the asymmetry is near 1, Vzz's sign and axis say little."]}, "run_times": {"this_property": ["r²SCAN single point with electric field gradients, 2 runs (36 atoms, spin-polarised): 2.7 min (126 k-points) and 5.0 min (240 k-points) on 16 vCPUs (AMD EPYC).", "r²SCAN single point (36 atoms, 224 k-points, spin-polarised): 4.8 min on 16 vCPUs (AMD EPYC).", "Together these used 3.3 vCPU-hours."]}}